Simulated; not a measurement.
{"formula": "KYZnSe3", "space_group": "Cmcm", "property": "band gap", "method": {"name": "HSE06, without phonons or spin–orbit coupling, but for the values that name the coupling", "program": "dft", "known_error": "In our tests on 150 semiconductors to which it gave 1 to 4 eV, HSE06 missed the measured gap by 0.3 eV on average, and was up to about 1 eV too narrow in ionic ones."}, "notes": ["In our tests on 16 gaps under 4 eV, HSE06 with the coupling was 0.2 eV narrower than measured on average, and it can be 1 eV narrower in an ionic crystal.", "Coordinates of k are in the reciprocal axes of the conventional cell."], "values": {"band_gap_eV": 3.01, "gap_type": "indirect", "valence_top_at": "Γ", "conduction_bottom_at": "zone-boundary point k = (0, 1, 0)", "least_direct_gap_eV": 3.08, "least_direct_gap_at": "Γ", "band_gap_with_spin_orbit_eV": 2.93}, "structure": {"cell": {"a": 4.098, "b": 14.406, "c": 10.875}, "sites": [["K", "4c", 0, 0.2536, 0.25], ["Y", "4a", 0, 0, 0], ["Zn", "4c", 0, 0.5381, 0.25], ["Se", "4c", 0, 0.9339, 0.25], ["Se", "8f", 0, 0.3703, 0.5633]], "relaxed_in": "r²SCAN+rVV10", "starting_structure": "a calculated one from the Alexandria database"}, "ground_state": {"method": "r²SCAN+rVV10", "program": "dft", "energy_above_hull_meV_per_atom": 19, "band_gap_eV": 2.51, "magnetic_order": "none"}, "notes_on_the_results": {"notes": ["The gap with spin–orbit coupling is HSE06's, less the 0.08 eV that the coupling takes from the gap in r²SCAN on this structure."]}, "run_times": {"this_property": ["HSE06 single point with band energies (12 atoms, 48 k-points, bands at 1 k-point): 32 s on 16 vCPUs (Intel Xeon).", "r²SCAN single point, 2 runs (12 atoms): 11 s (48 k-points) and 20 s (144 k-points) on 4 vCPUs (Intel Xeon).", "r²SCAN single point with band energies (12 atoms, 48 k-points, bands at 52 k-points): 5 s on 16 vCPUs (AMD EPYC).", "r²SCAN single point with band energies (12 atoms, 48 k-points, bands at 8 k-points): 16 s on 4 vCPUs (Intel Xeon).", "r²SCAN+SOC single point with band energies (12 atoms, 48 k-points, with a search for the band edges over many further k-points): 27 s on 16 vCPUs (Intel Xeon).", "Together these used 20 vCPU-minutes.", "Of these, the runs added for a study of the band edges with spin–orbit coupling (methods run: r²SCAN, r²SCAN+SOC) used 12 vCPU-minutes.", "A calculation may also rest on runs that weren't added for it."]}}